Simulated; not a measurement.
{"formula": "La3Al5O12", "space_group": "Ia-3d", "property": "effective masses", "method": {"name": "r²SCAN without spin–orbit coupling or phonons, as the bare bands' conductivity masses, averaged over each edge's carriers at 300 K", "program": "The DFT code and BoltzTraP2 26.3.1", "known_error": "In our tests against HSE06 with spin–orbit coupling, r²SCAN's mean masses were 8% off for the electrons of 12 semiconductors and 13% off for the holes of nine, which were mostly too light."}, "notes": ["The distance to the next band is the least at one k-point, among the states within 0.1 eV of the edge.", "The remaining notes are on the crystal's structure and ground state.", "The gap in r²SCAN is typically 20 to 30% too narrow, by our tests."], "structure": {"cell": {"a": 12.4}, "sites": [["La", "24c", 0.125, 0, 0.25], ["Al", "16a", 0, 0, 0], ["Al", "24d", 0.375, 0, 0.25], ["O", "96h", 0.0343, 0.0447, 0.6471]], "relaxed_in": "r²SCAN", "starting_structure": "a calculated one from the Materials Project"}, "values": {"electron_mass_mₑ": 1.2, "electron_density_of_states_mass_mₑ": 1.2, "effective_density_of_conduction_states_at_300_K_per_cm3": 3.3e+19, "conduction_bottom_at": "Γ", "distance_to_the_next_conduction_band_eV": 0.18, "hole_mass_mₑ": 2.3, "hole_density_of_states_mass_mₑ": 2.1, "effective_density_of_valence_states_at_300_K_per_cm3": 7.9e+19, "valence_top_at": "Γ", "distance_to_the_next_valence_band_eV": 0.14}, "ground_state": {"method": "r²SCAN", "program": "dft", "energy_above_hull_meV_per_atom": 70, "magnetic_order": "none"}, "run_times": {"this_property": ["r²SCAN single point with band energies, 5 runs (80 atoms, 3×3×3 k-mesh): from 17 s (bands at 8 k-points) to 6.1 min (bands at 320 k-points) on 16 vCPUs (AMD EPYC), summing to 13 min.", "BoltzTraP2, band interpolation and Boltzmann transport (80 atoms, 20 bands, 79 irreducible k-points): 4 s on 4 vCPUs (Intel Xeon).", "Together these used 3.5 vCPU-hours."]}}